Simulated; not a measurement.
{"formula": "Ca2MnSbO6", "space_group": "P2_1/m", "property": "barrier to an ion's migration", "of": {"ion": "Ca", "charge": 2, "mechanism": "vacancy", "path": "the easiest that leads in all three directions"}, "method": {"name": "r²SCAN+U (U = 1.7 eV on Mn) in a supercell, on paths from nudged elastic bands in the learned potential PET-OMat", "program": "The DFT code, with UPET 0.3.1 and ASE 3.30 for the paths", "known_error": ""}, "notes": ["The barrier is the least energy, above the lowest form of one isolated vacancy, at which the hops that were found join into one network in three directions. The energy to make the vacancy, its binding to other defects, and zero-point motion are left out.", "The supercell has 80 atoms and repeats every 9.5 Å, with the crystal's lattice held. The vacancy is made by removing Ca²⁺, against a uniform background charge, so no polaron goes with it.", "The potential's own figures and the size corrections come from structures that the learned potential PET-OMat relaxed and DFT didn't. The potential was trained on PBE, and has no notion of charge.", "Each energy has its own size correction, for the strain between the defect and its periodic copies, which the potential finds in a cell of 320 atoms. By a sum over point charges, the charge's interaction with its copies makes the barrier too high by about 0.7 eV divided by the static permittivity, which wasn't calculated.", "An element's sites are numbered in the order in which the structure lists them.", "The search follows a limited number of forms and hops, and can miss a lower path.", "Fixed settings of the search for hops, unless a run says otherwise: BFGS relaxes the defect's forms to 0.015 eV/Å or for 150 steps, whichever comes first. Each hop is first relaxed halfway along, in up to 5 of the roomiest ways past the atoms in between. Only hops that may bear on a barrier, and a few more, get a band, by one of those ways. Another way gets one only if its middle lies below that band's top, so a lower way can be missed. A band starts with 5 to 9 images between its ends, and has springs of 1 eV/Å² and the improved tangent. FIRE moves it to 0.3 eV/Å or for 25 steps, and then, with its top image climbing and looser limits for the others, to 0.04 eV/Å or for 80 steps. A band that passes a resting place is split there. A top image that hasn't settled is then moved on its own, by BFGS. A hop is given up if its ends relax to other places, if over 0.12 eV/Å is left on its top image, or if an atom jumps over 2.2 Å between images. In a larger cell BFGS relaxes each form and saddle to 0.01 eV/Å or for 110 steps, with a saddle kept from moving along its unstable mode, or along its band if none is found. It counts as lost there if its fastest atom's distance to one of its 4 nearest neighbours changes by over 0.3 Å. Any band still running 120 minutes into the search is stopped, and so is any relaxation at 180 minutes.", "Fixed settings of the denser bands in PET-OMat: up to 12 hops that still have no saddle, and may decide the easiest path or the barrier that was asked for, get such bands from two starts, and keep the lower. Those have 7 to 35 images between their ends, whatever number the run has set, and springs of 5 eV/Å². FIRE moves them whole for up to 250 steps, and only then do their top images climb, by BFGS. They are given up 220 minutes into the search, and in this potential the search's other two limits on time are 180 minutes longer than usual.", "Fixed settings of DFT's correction of a hop: it takes up to 10 quasi-Newton steps, which start from the potential's force constants and move no atom over 0.2 Å. They end once the next is predicted to change the energy by under 0.02 eV, or 0.06 after the last that is allowed, and that change is added. A saddle whose first forces reach 0.15 eV/Å (rms) is also tested by a step off it, if any step is left.", "The values leave out spin–orbit coupling.", "The remaining notes are on the crystal's structure and ground state.", "A real form can lie above another if it is made at high pressure or temperature. DFT can also misrank two forms, as r²SCAN puts rutile above anatase, and hcp Co above bcc.", "In our tests on oxides, the gap in r²SCAN with a U missed measured ones by 0.5 eV on average, and was about as often too wide as too narrow.", "r²SCAN+U can choose the wrong magnetic order, or give one to a crystal that really has none."], "caution": "Some of these results are doubtful; see the notes after them.", "structure": {"cell": {"a": 5.525, "b": 7.615, "c": 5.613, "beta": 93.96}, "sites": [["Ca", "2e", 0.0205, 0.25, 0.56], ["Ca", "2e", 0.5081, 0.25, 0.0388], ["Mn", "2a", 0, 0, 0], ["Sb", "2d", 0.5, 0, 0.5], ["O", "2e", 0.6018, 0.25, 0.4625], ["O", "2e", 0.9194, 0.25, 0.9653], ["O", "4f", 0.1977, 0.0473, 0.2966], ["O", "4f", 0.32, 0.0497, 0.7787]], "relaxed_in": "r²SCAN+U (U = 1.7 eV on Mn)", "starting_structure": "a calculated one from the Materials Project"}, "values": {"barrier_in_all_three_directions_eV": 3.49, "hops_calculated_in_DFT": [{"between": "Ca2 and Ca1", "length_Å": 3.67, "direction": "along [101]", "saddle_above_the_lowest_form_eV": 2.98}, {"between": "Ca2 and Ca2", "length_Å": 3.83, "saddle_above_the_lowest_form_eV": 3.04}, {"between": "Ca2 and Ca1", "length_Å": 4.04, "direction": "along [1 0 −1]", "saddle_above_the_lowest_form_eV": 3.49}, {"between": "Ca2 and Ca1", "length_Å": 4.11, "direction": "along [1 0 −1]", "saddle_above_the_lowest_form_eV": 3.62}], "energy_above_the_lowest_form_eV": {"Ca2": 0.0, "Ca1": 0.03}, "neighbours_of_the_moving_ion": {"at_the_limiting_saddle": "4 O at 2.08 to 2.24 Å and 2 Mn at 2.81 Å", "nearest_other_atom_there": "Sb at 2.92 Å", "nearest_O_there_had_they_not_moved": "1.44 to 2.28 Å", "nearest_O_when_it_is_on_its_lattice_site": "8 at 2.34 to 2.71 Å"}, "size_correction_in_the_barrier_eV": 0.02, "by_the_learned_potential_alone": {"barrier_in_all_three_directions_eV": 3.53, "energies_along_the_limiting_hop_without_size_correction_eV": [0.0, 0.41, 2.15, 3.52, 2.88, 1.88, 1.03, 0.36, 0.03], "limiting_hop_bows_by_Å": 0.2}}, "ground_state": {"method": "r²SCAN+U", "program": "dft", "energy_above_hull_meV_per_atom": 14, "magnetic_order": "antiferromagnetic"}, "notes_on_the_results": {"notes": ["As the potential relaxes it, without DFT, the vacancy is lowest at Ca2. It is 0.03 eV higher at Ca1.", "The path also needs 2 other kinds of hop, with lower saddles, which this calculation left to the potential.", "The supercell's net moment is 0.0 μB with the vacancy at rest, and 0.0 at the saddle. Each was started from one pattern of spins, and other states of the spins or orbitals, which weren't searched, could shift the barrier.", "On the potential's vacancy and saddle, r²SCAN+U found forces of 0.19 eV/Å (rms). Relaxing them in r²SCAN+U moved atoms by up to 0.08 Å. That took 1 step for the vacancy and 1 step for the saddle.", "Of 14 candidate hops, the potential has a finished band for 6. The search dropped 8 of the 14 beforehand, for lying over about 5 eV halfway or for sliding to another resting place. With no correction for the cell's size, it has the limiting hop's top at 3.52 eV. The lowest hops that this calculation left to the potential are one from Ca2 to Ca1, of 3.93 Å along [101], with its top at 1.99 eV; one from Ca1 to Ca1, of 3.87 Å, at 2.22 eV.", "The easiest path, which crosses the crystal along b, takes 2.48 eV, by a calculation that rests partly on structures which only the potential relaxed.", "The potential's own barrier is rough, as any over 3 eV is, since a potential learns few cells that are so squeezed. To the potential this lattice is squeezed, with a mean pressure of 5.7 GPa, which can shift its own values. PET-OMat learned the oxides and fluorides of Mn with a Hubbard U. PET-OMat takes no spins as input, and learned mostly from parallel ones.", "In the supercell the potential has 2.22 eV for the saddle that limits its own easiest path, and on the same structures, with no atom moved, a second potential, MACE-MPA-0, has 2.19 eV.", "The remaining notes are on the crystal's structure and ground state.", "Another structure of this formula, one from the Materials Project in space group P-1, lies 13 meV per atom below the crystal."]}, "run_times": {"this_property": ["The learned potential PET-OMat, relaxations and nudged elastic bands for a vacancy's hops, then single points of the smaller cell in MACE-MPA-0 (79 atoms, at least 6 paths, minima and saddles relaxed again with 319 atoms): 4.5 min on 16 vCPUs (Intel Xeon).", "The learned potential PET-OMat, finite-difference Hessian to precondition DFT's steps, 6 runs (79 atoms): 43 to 65 s each on 4 vCPUs, summing to 4.8 min.", "r²SCAN+U single point, 17 runs (79 atoms, 9 k-points, spin-polarised, charged cell): 32 to 54 s each on 16 vCPUs (AMD EPYC), summing to 12 min.", "Together these used 4.8 vCPU-hours."]}}